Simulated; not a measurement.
{"formula": "ScBC", "space_group": "P6_3/mmc", "property": "electric field gradients and quadrupole couplings", "method": {"name": "r²SCAN", "program": "dft", "known_error": "In our tests on 74 crystals, 83 quadrupole couplings of various elements lay typically 10% from the measured ones, and within 25% four times in five, though small ones can be far off."}, "notes": ["The gradients are for atoms at rest. Vzz is the tensor's principal value of largest size. A coupling is the size of eQVzz/h, for the isotope's tabulated quadrupole moment Q (Stone, IAEA, INDC(NDS)-0833, 2021)."], "caution": "Some of these results are doubtful; see the notes after them.", "structure": {"cell": {"a": 2.91, "c": 7.309}, "sites": [["Sc", "2a", 0, 0, 0], ["B", "2c", "1/3", "2/3", 0.25], ["C", "2d", "1/3", "2/3", 0.75]], "relaxed_in": "r²SCAN", "starting_structure": "a calculated one from the Materials Project"}, "values": {"sites": {"Sc": {"Vzz_1e21_V_per_m2": 0.67, "asymmetry": 0.0, "isotope": "45Sc", "quadrupole_coupling_size_MHz": 3.54, "highest_NQR_line_MHz": 0.759}, "B": {"Vzz_1e21_V_per_m2": -0.29, "asymmetry": 0.0, "Vzz_axis": "along c", "isotope": "11B", "quadrupole_coupling_size_MHz": 0.285, "highest_NQR_line_MHz": 0.142}, "C": {"Vzz_1e21_V_per_m2": -0.02}}}, "ground_state": {"method": "r²SCAN", "program": "dft", "energy_above_hull_meV_per_atom": 45, "magnetic_order": "none"}, "notes_on_the_results": {"notes": ["By Löwdin's projections, B's p orbital along the axis of Vzz holds 0.96 electrons, and the two across it 0.78 each on average. These counts move charge from anions to cations, so they compare only between sites with like neighbours, and to about 0.03 electron. In our tests an imbalance of under 0.2 electron followed the gradient poorly.", "At Sc and C, a coarser mesh of k-points may change the gradient by up to a quarter, or by 0.04 × 10²¹ V/m² where it is small.", "At C the asymmetry comes out as 0.00. Only Vzz is given as a value, and it shows only that the gradient is near zero, since in a metal so small a one may be mostly the k-mesh's noise."]}, "run_times": {"this_property": ["r²SCAN single point with electric field gradients, 2 runs (6 atoms): 9 s (4,356 k-points) and 13 s (8,624 k-points) on 4 vCPUs (AMD EPYC).", "r²SCAN single point (6 atoms, 2,023 k-points): 7 s on 4 vCPUs (AMD EPYC).", "Together these used 1.9 vCPU-minutes."]}}